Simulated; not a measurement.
{"formula": "SrHf(AsO4)2", "space_group": "P-3", "property": "electric field gradients and quadrupole couplings", "method": {"name": "r²SCAN", "program": "dft", "known_error": "In our tests on 74 crystals, 83 quadrupole couplings of various elements lay typically 10% from the measured ones, and within 25% four times in five, though small ones can be far off."}, "notes": ["The gradients are for atoms at rest. Vzz is the tensor's principal value of largest size. A coupling is the size of eQVzz/h, for the isotope's tabulated quadrupole moment Q (Stone, IAEA, INDC(NDS)-0833, 2021). A site's number counts its element's sites in the structure's order.", "Spin–orbit coupling is left out, which can move the gradients at and beside Hf. In our tests it moved some heavy elements' by next to nothing, and Bi's in Bi₂Se₃ by over half.", "The remaining notes are on the crystal's structure and ground state.", "The gap in r²SCAN is typically 20 to 30% too narrow, by our tests."], "structure": {"cell": {"a": 5.425, "c": 7.068}, "sites": [["Sr", "1a", 0, 0, 0], ["Hf", "1b", 0, 0, 0.5], ["As", "2d", "1/3", "2/3", 0.2293], ["O", "2d", "1/3", "2/3", 0.9962], ["O", "6g", 0.1313, 0.3327, 0.314]], "relaxed_in": "r²SCAN", "starting_structure": "a calculated one from the Alexandria database"}, "values": {"sites": {"Sr": {"Vzz_1e21_V_per_m2": -5.72, "asymmetry": 0.0, "isotope": "87Sr", "quadrupole_coupling_size_MHz": 42.2, "highest_NQR_line_MHz": 7.03}, "Hf": {"Vzz_1e21_V_per_m2": -12.6, "asymmetry": 0.0, "isotope": "177Hf", "quadrupole_coupling_size_MHz": 1029, "highest_NQR_line_MHz": 221}, "As": {"Vzz_1e21_V_per_m2": -9.32, "asymmetry": 0.0, "Vzz_axis": "along c (towards a neighbouring O)", "isotope": "75As", "quadrupole_coupling_size_MHz": 70.1, "highest_NQR_line_MHz": 35.0}, "O1": {"Vzz_1e21_V_per_m2": 13.6, "asymmetry": 0.0, "isotope": "17O", "quadrupole_coupling_size_MHz": 8.45, "highest_NQR_line_MHz": 2.53}, "O2": {"Vzz_1e21_V_per_m2": 12.1, "asymmetry": 0.16, "isotope": "17O", "quadrupole_coupling_size_MHz": 7.47, "highest_NQR_line_MHz": 2.23}}}, "ground_state": {"method": "r²SCAN", "program": "dft", "energy_above_hull_meV_per_atom": 40, "magnetic_order": "none"}, "notes_on_the_results": {"notes": ["By Löwdin's projections, As's p orbital along the axis of Vzz holds 0.66 electrons, and the two across it 0.66 each on average. These counts move charge from anions to cations, so they compare only between sites with like neighbours, and to about 0.03 electron. In our tests an imbalance of under 0.2 electron followed the gradient poorly."]}, "run_times": {"this_property": ["r²SCAN single point with electric field gradients (12 atoms, 294 k-points): 18 s on 4 vCPUs (AMD EPYC).", "r²SCAN single point (12 atoms, 294 k-points): 25 s on 4 vCPUs (AMD EPYC).", "Together these used 2.9 vCPU-minutes."]}}